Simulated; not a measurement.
{"formula": "LuRh2", "space_group": "Fd-3m", "property": "plasma frequency and Fermi velocity", "method": {"name": "r²SCAN", "program": "The DFT code and BoltzTraP2 26.3.1", "known_error": "In our tests on 28 metals, its plasma frequencies missed the measured ones by 13% in the median and were mostly too high, most of all in the magnets Fe and FeSn, at 1.7 and 2.6 times the measured."}, "notes": ["BoltzTraP2 interpolated the bands from 195 irreducible k-points. The sums over the Fermi surface are at 300 K, without spin–orbit coupling. The plasma frequency is Drude's, unscreened. All electrons are taken to have one mean free path λ, which isn't calculated. Correlations that make electrons heavier are left out."], "values": {"plasma_frequency_eV": 3.85, "rms_fermi_velocity_1e5_m_per_s": 4.42, "resistivity_times_mean_free_path_1e-16_ohm_m2": 15.3}, "structure": {"origin_choice": 2, "cell": {"a": 7.415}, "sites": [["Lu", "8a", 0.125, 0.125, 0.125], ["Rh", "16d", 0.5, 0.5, 0.5]], "relaxed_in": "r²SCAN", "starting_structure": "a measured one from the Crystallography Open Database"}, "ground_state": {"method": "r²SCAN", "program": "dft", "energy_above_hull_meV_per_atom": 0, "magnetic_order": "none"}, "notes_on_the_results": {"notes": ["On their own k-mesh, these sums have 0.49 states per eV and atom at the Fermi level."]}, "run_times": {"this_property": ["r²SCAN single point with band energies, 5 runs (6 atoms, 432 k-points): from 6 s (bands at 35 k-points) to 21 s (bands at 320 k-points) on 4 vCPUs (AMD EPYC), summing to 68 s.", "BoltzTraP2, band interpolation and Boltzmann transport, 3 runs (6 atoms): from 5 s (6 bands, 73 irreducible k-points) to 6 s (6 bands, 195 irreducible k-points) on 4 vCPUs (AMD EPYC), summing to 17 s.", "Together these used 5.7 vCPU-minutes."]}}